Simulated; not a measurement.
{"series": "Ions by the loss of X from IrO2X, in the gas", "what_changes": "the ligand X", "about": "These values are gathered from the members' own records, and the series may have further members that aren't given here. A pair of members is compared in the methods that have both. The methods disagree on it if two put it in opposite orders, each by more than any stated margin, and it's otherwise too close to tell if one is within that margin. Signs are counted likewise. A percentage is null where the mean size is within the margin. Agreement between methods doesn't show that they're right.", "quantities": [{"quantity": "the threshold at 0 K of dissociative attachment, with the electron on what is lost, in eV", "methods_and_checks": ["A threshold is the least energy that an electron has to bring for the parts at rest, with no barrier or resonance calculated, and a negative one means that the step gives out energy. Single points in PySCF, in a triple-zeta basis with diffuse functions (quadruple zeta for CCSD(T)), on ωB97X-D3(BJ) structures, with a shared spin–orbit shift and, unless the value is vertical, zero-point energy. A member may never have been made. Each ion has the lowest form that any start reached. Other isomers weren't searched for, and may lie lower. Thresholds of attachment aren't checked against measurements."], "members": [{"member": "e⁻ + IrO2H → IrO2 + H⁻ (X = H)", "ωB97M-V": 2.64, "PBE0-D3(BJ)": 2.84, "r²SCAN-D4": 3.0, "B2GP-PLYP-D3(BJ)": 2.97, "CCSD(T)": 2.8}, {"member": "e⁻ + IrO2F → IrO2 + F⁻ (X = F)", "ωB97M-V": 0.61, "PBE0-D3(BJ)": 0.79, "r²SCAN-D4": 1.14, "B2GP-PLYP-D3(BJ)": 0.78, "CCSD(T)": 0.73}, {"member": "e⁻ + IrO2Cl → IrO2 + Cl⁻ (X = Cl)", "ωB97M-V": -0.26, "PBE0-D3(BJ)": -0.03, "r²SCAN-D4": 0.21, "B2GP-PLYP-D3(BJ)": 0.03, "CCSD(T)": -0.1}, {"member": "e⁻ + IrO2Br → IrO2 + Br⁻ (X = Br)", "ωB97M-V": -0.44, "PBE0-D3(BJ)": -0.21, "r²SCAN-D4": 0.01, "B2GP-PLYP-D3(BJ)": -0.09, "CCSD(T)": -0.27}, {"member": "e⁻ + IrO2I → IrO2 + I⁻ (X = I)", "ωB97M-V": -0.58, "PBE0-D3(BJ)": -0.34, "r²SCAN-D4": -0.15, "B2GP-PLYP-D3(BJ)": -0.16, "CCSD(T)": -0.38}, {"member": "e⁻ + IrO2(OH) → IrO2 + OH⁻ (X = OH, hydroxo)", "ωB97M-V": 1.73, "PBE0-D3(BJ)": 1.96, "r²SCAN-D4": 2.26, "B2GP-PLYP-D3(BJ)": 1.9, "CCSD(T)": 1.79}], "agreement": {"margin": 0.05, "all methods": {"on_each_member's_sign": {"agree": 4, "disagree": 1, "too_close_to_tell": 1}, "on_each_pair's_order": {"agree": 15, "disagree": 0}}, "PBE0-D3(BJ) against ωB97M-V": {"on_each_member's_sign": {"agree": 5, "disagree": 0, "too_close_to_tell": 1}, "on_each_pair's_order": {"agree": 15, "disagree": 0}, "mean_difference": 0.218, "mean_absolute_difference_as_percent_of_the_mean_size": 20.9, "mean_absolute_difference_in_changes_between_members_as_percent_of_their_mean_size": 1.7}, "r²SCAN-D4 against ωB97M-V": {"on_each_member's_sign": {"agree": 4, "disagree": 1, "too_close_to_tell": 1}, "on_each_pair's_order": {"agree": 15, "disagree": 0}, "mean_difference": 0.462, "mean_absolute_difference_as_percent_of_the_mean_size": 44.2, "mean_absolute_difference_in_changes_between_members_as_percent_of_their_mean_size": 5.0}, "B2GP-PLYP-D3(BJ) against ωB97M-V": {"on_each_member's_sign": {"agree": 5, "disagree": 0, "too_close_to_tell": 1}, "on_each_pair's_order": {"agree": 15, "disagree": 0}, "mean_difference": 0.288, "mean_absolute_difference_as_percent_of_the_mean_size": 27.6, "mean_absolute_difference_in_changes_between_members_as_percent_of_their_mean_size": 7.8}, "CCSD(T) against ωB97M-V": {"on_each_member's_sign": {"agree": 6, "disagree": 0}, "on_each_pair's_order": {"agree": 15, "disagree": 0}, "mean_difference": 0.145, "mean_absolute_difference_as_percent_of_the_mean_size": 13.9, "mean_absolute_difference_in_changes_between_members_as_percent_of_their_mean_size": 3.6}}}, {"quantity": "the threshold at 0 K of dissociative ionisation, in eV", "methods_and_checks": ["A threshold is the least energy that an electron has to bring for the parts at rest, with no barrier or resonance calculated, and a negative one means that the step gives out energy. Single points in PySCF, in a triple-zeta basis with diffuse functions (quadruple zeta for CCSD(T)), on ωB97X-D3(BJ) structures, with a shared spin–orbit shift and, unless the value is vertical, zero-point energy. A member may never have been made. Each ion has the lowest form that any start reached. Other isomers weren't searched for, and may lie lower. The check that follows covers only the members that are marked as within it. On 16 measured thresholds of dissociative ionisation (of halomethanes, three hydrides and three carbonyls), ωB97M-V is off by a mean of 0.25 eV (2.1%), which passes the limit of 3% that was set beforehand, as do its trends."], "members": [{"member": "e⁻ + IrO2H → IrO2⁺ + H + 2 e⁻ (X = H)", "ωB97M-V": 14.04, "PBE0-D3(BJ)": 13.99, "r²SCAN-D4": 14.07, "B2GP-PLYP-D3(BJ)": 13.68, "CCSD(T)": 13.87}, {"member": "e⁻ + IrO2F → IrO2⁺ + F + 2 e⁻ (X = F)", "ωB97M-V": 14.58, "PBE0-D3(BJ)": 14.57, "r²SCAN-D4": 14.82, "B2GP-PLYP-D3(BJ)": 14.34, "CCSD(T)": 14.41}, {"member": "e⁻ + IrO2Cl → IrO2⁺ + Cl + 2 e⁻ (X = Cl)", "ωB97M-V": 13.96, "PBE0-D3(BJ)": 14.05, "r²SCAN-D4": 14.17, "B2GP-PLYP-D3(BJ)": 13.75, "CCSD(T)": 13.77}, {"member": "e⁻ + IrO2Br → IrO2⁺ + Br + 2 e⁻ (X = Br)", "ωB97M-V": 13.43, "PBE0-D3(BJ)": 13.62, "r²SCAN-D4": 13.73, "B2GP-PLYP-D3(BJ)": 13.35, "CCSD(T)": 13.33}, {"member": "e⁻ + IrO2I → IrO2⁺ + I + 2 e⁻ (X = I)", "note": "The spin–orbit shift, which is only rough for a transition metal's ions, is 0.37 eV for this value.", "ωB97M-V": 12.98, "PBE0-D3(BJ)": 13.2, "r²SCAN-D4": 13.25, "B2GP-PLYP-D3(BJ)": 12.96, "CCSD(T)": 12.9}, {"member": "e⁻ + IrO2(OH) → IrO2⁺ + OH + 2 e⁻ (X = OH, hydroxo)", "ωB97M-V": 14.07, "PBE0-D3(BJ)": 14.11, "r²SCAN-D4": 14.26, "B2GP-PLYP-D3(BJ)": 13.84, "CCSD(T)": 13.92}], "agreement": {"margin": 0.05, "all methods": {"on_each_member's_sign": {"agree": 6, "disagree": 0}, "on_each_pair's_order": {"agree": 13, "disagree": 1, "too_close_to_tell": 1}}, "PBE0-D3(BJ) against ωB97M-V": {"on_each_member's_sign": {"agree": 6, "disagree": 0}, "on_each_pair's_order": {"agree": 13, "disagree": 1, "too_close_to_tell": 1}, "mean_difference": 0.08, "mean_absolute_difference_as_percent_of_the_mean_size": 0.7, "mean_absolute_difference_in_changes_between_members_as_percent_of_their_mean_size": 20.0}, "r²SCAN-D4 against ωB97M-V": {"on_each_member's_sign": {"agree": 6, "disagree": 0}, "on_each_pair's_order": {"agree": 13, "disagree": 1, "too_close_to_tell": 1}, "mean_difference": 0.207, "mean_absolute_difference_as_percent_of_the_mean_size": 1.5, "mean_absolute_difference_in_changes_between_members_as_percent_of_their_mean_size": 16.2}, "B2GP-PLYP-D3(BJ) against ωB97M-V": {"on_each_member's_sign": {"agree": 6, "disagree": 0}, "on_each_pair's_order": {"agree": 13, "disagree": 1, "too_close_to_tell": 1}, "mean_difference": -0.19, "mean_absolute_difference_as_percent_of_the_mean_size": 1.4, "mean_absolute_difference_in_changes_between_members_as_percent_of_their_mean_size": 22.0}, "CCSD(T) against ωB97M-V": {"on_each_member's_sign": {"agree": 6, "disagree": 0}, "on_each_pair's_order": {"agree": 14, "disagree": 0, "too_close_to_tell": 1}, "mean_difference": -0.143, "mean_absolute_difference_as_percent_of_the_mean_size": 1.0, "mean_absolute_difference_in_changes_between_members_as_percent_of_their_mean_size": 7.8}}}, {"quantity": "the threshold at 0 K of dissociative attachment, with the electron on what remains, in eV", "methods_and_checks": ["A threshold is the least energy that an electron has to bring for the parts at rest, with no barrier or resonance calculated, and a negative one means that the step gives out energy. Single points in PySCF, in a triple-zeta basis with diffuse functions (quadruple zeta for CCSD(T)), on ωB97X-D3(BJ) structures, with a shared spin–orbit shift and, unless the value is vertical, zero-point energy. A member may never have been made. Each ion has the lowest form that any start reached. Other isomers weren't searched for, and may lie lower. Thresholds of attachment aren't checked against measurements."], "members": [{"member": "e⁻ + IrO2H → IrO2⁻ + H (X = H)", "ωB97M-V": -0.1, "PBE0-D3(BJ)": -0.04, "r²SCAN-D4": 0.18, "B2GP-PLYP-D3(BJ)": 0.04, "CCSD(T)": -0.07}, {"member": "e⁻ + IrO2F → IrO2⁻ + F (X = F)", "ωB97M-V": 0.44, "PBE0-D3(BJ)": 0.55, "r²SCAN-D4": 0.92, "B2GP-PLYP-D3(BJ)": 0.69, "CCSD(T)": 0.48}, {"member": "e⁻ + IrO2Cl → IrO2⁻ + Cl (X = Cl)", "ωB97M-V": -0.18, "PBE0-D3(BJ)": 0.03, "r²SCAN-D4": 0.27, "B2GP-PLYP-D3(BJ)": 0.11, "CCSD(T)": -0.17}, {"member": "e⁻ + IrO2Br → IrO2⁻ + Br (X = Br)", "ωB97M-V": -0.71, "PBE0-D3(BJ)": -0.4, "r²SCAN-D4": -0.17, "B2GP-PLYP-D3(BJ)": -0.29, "CCSD(T)": -0.61}, {"member": "e⁻ + IrO2I → IrO2⁻ + I (X = I)", "ωB97M-V": -1.16, "PBE0-D3(BJ)": -0.83, "r²SCAN-D4": -0.65, "B2GP-PLYP-D3(BJ)": -0.68, "CCSD(T)": -1.04}, {"member": "e⁻ + IrO2(OH) → IrO2⁻ + OH (X = OH, hydroxo)", "ωB97M-V": -0.07, "PBE0-D3(BJ)": 0.09, "r²SCAN-D4": 0.36, "B2GP-PLYP-D3(BJ)": 0.2, "CCSD(T)": -0.02}], "agreement": {"margin": 0.05, "all methods": {"on_each_member's_sign": {"agree": 3, "disagree": 3}, "on_each_pair's_order": {"agree": 13, "disagree": 1, "too_close_to_tell": 1}}, "PBE0-D3(BJ) against ωB97M-V": {"on_each_member's_sign": {"agree": 3, "disagree": 1, "too_close_to_tell": 2}, "on_each_pair's_order": {"agree": 13, "disagree": 1, "too_close_to_tell": 1}, "mean_difference": 0.197, "mean_absolute_difference_as_percent_of_the_mean_size": 44.4, "mean_absolute_difference_in_changes_between_members_as_percent_of_their_mean_size": 20.0}, "r²SCAN-D4 against ωB97M-V": {"on_each_member's_sign": {"agree": 3, "disagree": 3}, "on_each_pair's_order": {"agree": 13, "disagree": 1, "too_close_to_tell": 1}, "mean_difference": 0.448, "mean_absolute_difference_as_percent_of_the_mean_size": 101.1, "mean_absolute_difference_in_changes_between_members_as_percent_of_their_mean_size": 15.7}, "B2GP-PLYP-D3(BJ) against ωB97M-V": {"on_each_member's_sign": {"agree": 3, "disagree": 2, "too_close_to_tell": 1}, "on_each_pair's_order": {"agree": 13, "disagree": 1, "too_close_to_tell": 1}, "mean_difference": 0.308, "mean_absolute_difference_as_percent_of_the_mean_size": 69.5, "mean_absolute_difference_in_changes_between_members_as_percent_of_their_mean_size": 22.3}, "CCSD(T) against ωB97M-V": {"on_each_member's_sign": {"agree": 5, "disagree": 0, "too_close_to_tell": 1}, "on_each_pair's_order": {"agree": 14, "disagree": 0, "too_close_to_tell": 1}, "mean_difference": 0.0583, "mean_absolute_difference_as_percent_of_the_mean_size": 13.2, "mean_absolute_difference_in_changes_between_members_as_percent_of_their_mean_size": 7.7}}}]}